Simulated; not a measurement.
{"formula": "Pd2Pt3In2", "space_group": "C2/m", "property": "orbital make-up of the electronic states", "method": {"name": "r²SCAN, with Löwdin's projections of the states", "program": "our DFT code", "known_error": "In our tests on 61 crystals, our DFT code and VASP agreed within 0.05 eV on a centre and 1 point on a share nine times in ten, but another choice of orbitals often changes a share by 10 to 60% of itself, and typically moves a centre by 0.1 eV, or by 0.3 for an early metal's d and 0.7 for a metal's p."}, "notes": ["Our DFT code projects the states on free atoms' orbitals, made orthogonal by Löwdin's method, and our own script averages over energy, so counts and shares are approximate.", "A shell's centre is the mean energy of the middle 80% of its filled states, over all its element's atoms, and its marks are the means around their 10% and 90% points. Its count includes its share of the bonds, so a formally empty shell has one too.", "Energies are from the Fermi level, and states are counted down to −12 eV, or −17 for In 5s and In 5p. A shell may have gaps between its marks, so its centre is a mean and needn't be a level. Weight in a distant band can pull a mark far out, and the centre too.", "Densities of states are of both spins, and are converged to about 5%, except beside narrow peaks and in dips. Those at the Fermi level are averaged over about 0.1 eV, so beside a steep edge they take in its tail.", "The rest of the states lies in shells that aren't named, such as most elements' outer s, or in no orbital, as between the atoms. Most metals' empty p shells aren't projected on, so their neighbours' counts and shares take in part of that weight.", "These states are calculated without spin–orbit coupling, which would split In 5p and Pt 5d."], "structure": {"cell": {"a": 8.788, "b": 4.037, "c": 6.572, "beta": 99.62}, "sites": [["Pd", "4i", 0.1396, 0, 0.4235], ["Pt", "2a", 0, 0, 0], ["Pt", "4i", 0.2825, 0, 0.8523], ["In", "4i", 0.4242, 0, 0.2742]], "relaxed_in": "r²SCAN", "starting_structure": "a calculated one from the Alexandria database"}, "values": {"filled_shells": {"Pd 4d": {"electrons_per_atom": 9.4, "centre_eV": -2.76, "lower_mark_eV": -4.7, "upper_mark_eV": -1.0}, "Pt 5d": {"electrons_per_atom": 9.1, "centre_eV": -3.05, "lower_mark_eV": -5.3, "upper_mark_eV": -0.9}, "In 5s": {"electrons_per_atom": 1.1, "centre_eV": -6.81, "lower_mark_eV": -8.8, "upper_mark_eV": -2.1}, "In 5p": {"electrons_per_atom": 2.1, "centre_eV": -4.19, "lower_mark_eV": -7.1, "upper_mark_eV": -1.0}}, "states_at_the_fermi_level_per_eV_per_atom": 0.5, "mean_states_per_eV_per_atom_in_ranges_from_the_fermi_level": {"−1.5 to 0 eV": 0.95, "−0.3 to 0 eV": 0.53, "0 to 0.3 eV": 0.48, "0 to 1.5 eV": 0.35}, "shares_at_the_fermi_level_percent": {"Pt 5d": 45, "Pd 4d": 21, "In 5p": 18, "In 5s": 4, "the rest": 12}, "states_at_the_fermi_level_per_eV_per_atom_of_its_element": {"Pd 4d": 0.36, "Pt 5d": 0.52, "In 5s": 0.068, "In 5p": 0.32}}, "ground_state": {"method": "r²SCAN", "program": "our DFT code", "energy_above_hull_meV_per_atom": 74, "magnetic_order": "none"}, "notes_on_the_results": {"notes": ["Within 1.5 eV of the Fermi level the density of states, per eV and atom and averaged over about 0.1 eV, is highest (1.66) at the lower end of that range. Within 1.5 eV of the Fermi level it is lowest (0.24) at the upper end of that range."]}, "run_times": {"this_property": ["Our DFT code, r²SCAN single point with density of states (7 atoms, 600 k-points, 3,240-point k-mesh for the density of states): 34 s on 16 vCPUs (AMD EPYC)."]}}